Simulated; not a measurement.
{"formula": "Ba3SrZn2W2O12", "space_group": "R3m", "property": "point defect", "of": {"defect": "Nb on W's site", "site": ["W", "3a", 0, 0, 0.3756]}, "method": {"name": "r²SCAN supercell at one k-point, searched from several starting structures in PBEsol, relaxed in VASP, given its energies by single points in our DFT code, corrected for its size, and set against HSE06's band edges", "program": "VASP 6.6.1 for the supercells' structures, with our DFT code for their energies, our DFT code for the band edges and the permittivity, and pydefect 0.10.1 for the correction", "known_error": "Twenty-four acceptors' levels were 0.26 eV from measured ones on average, and mostly too deep; formation energies were 0.5 eV off for Schottky and Frenkel pairs, nearly all in halides, and a like calculation of neutral oxygen vacancies was 0.8 eV off. All those tests but the oxygen vacancies' had VASP's energies for the supercells, and not our DFT code's. The cells weren't relaxed again in our DFT code, which would usually change the energies only slightly."}, "notes": ["Charges from +1 to −1 were calculated, in a supercell of 60 atoms whose images lie 9.9 Å apart. There, at one mean-value k-point, away from Γ, VASP relaxed nine defect structures with PBEsol, and then, with r²SCAN, the best at each charge that the defect held. A relaxation stops, often at its first step in the second functional, once it is predicted to gain under 4 meV more in the first or 8 meV in the second, and that gain is counted. One that runs out of steps may have up to 50 meV left. The size correction (after Kumagai and Oba) uses a static permittivity of 34 to 36 by axis. Of two sites it is on the one that is lowest at a charge of −1, by 0.01 eV in PBEsol. Its other charges were started only there, and on another site its levels may differ.", "Where Nb has a partly filled d or f shell, its levels are less sure, since r²SCAN misplaces such a shell.", "This Nb has no valence electron left to give once the defect's charge is −1, so at +1 the further holes are on the host's atoms. Only the nearest neighbours are listed, so longer bonds may be left out. In such a compound of W, HSE06's gap may be too wide as well as too narrow, and the levels' depths err with it. The edges' error also passes into the formation energies of charged states, and of those with a shallow or localised carrier.", "The remaining notes are on the crystal's structure and ground state.", "In a wide-gap oxide of Ti, V, Nb, Ta, Mo or W, the gap in r²SCAN is typically 0 to 15% below the measured edge of absorption, by our tests."], "caution": "Some of these results are doubtful; see the notes after them.", "values": {"host_band_gap_eV": 4.48, "stable_charges": [1, -1], "further_charges_may_be_stable": true, "transition_levels": [{"charges": "+1/-1", "above_valence_band_eV": null, "below_conduction_band_eV": null}], "formation_energy_with_fermi_level_at_valence_band_top_eV": {"+1": null, "-1": 2.4}, "formation_energy_with_fermi_level_in_mid_gap_eV": 0.15, "growth_for_these_energies": {"favours_the_defect": "most", "chemical_potentials_from_elements_at_0_K_eV": {"Nb": -9.0, "W": -8.17}, "in_equilibrium_with": ["the phases into which the crystal would decompose, in its place", "O₂ gas at 1000 K and 1 bar", "solid Ba₂ZnWO₆ from the Materials Project", "solid Sr₂ZnWO₆ from the Materials Project", "solid ZnO from the Materials Project", "solid Ba₃ZnNb₂O₉ from the Materials Project", "solid Ba₂SrWO₆ from the Materials Project"]}}, "structure": {"cell": {"a": 5.716, "c": 27.984}, "sites": [["Ba", "3a", 0, 0, 0], ["Ba", "3a", 0, 0, 0.2499], ["Ba", "3a", 0, 0, 0.4997], ["Sr", "3a", 0, 0, 0.7498], ["Zn", "3a", 0, 0, 0.1246], ["Zn", "3a", 0, 0, 0.6251], ["W", "3a", 0, 0, 0.3756], ["W", "3a", 0, 0, 0.8739], ["O", "9b", 0.1576, 0.8424, 0.8339], ["O", "9b", 0.1599, 0.8401, 0.3362], ["O", "9b", 0.1745, 0.8255, 0.0816], ["O", "9b", 0.1748, 0.8252, 0.5806]], "relaxed_in": "r²SCAN", "starting_structure": "a calculated one from the Materials Project"}, "ground_state": {"method": "r²SCAN", "program": "our DFT code", "energy_above_hull_meV_per_atom": 6, "magnetic_order": "none"}, "notes_on_the_results": {"notes": ["Aligned by the mean electrostatic potential, HSE06's valence-band top lies 0.83 eV below r²SCAN's, and its conduction-band bottom 0.35 eV above r²SCAN's, whose gap is 3.31 eV with the supercell's settings. These values leave out spin–orbit coupling, which narrows the ground state's gap by 0.09 eV. Unless it is said below, a deep level stays put while those edges move, so its depth changes by that edge's shift.", "The formation energies and levels are from single points in our DFT code with r²SCAN, at the same k-point, on the structures that VASP relaxed: the perfect cell's and the defect's at charges of +1, 0 and −1, and also as the trapped hole distorts it. The elements' energies are our DFT code's too, as the chemical potentials are. The structures, the spins, the orbitals that decide which states count and the relaxation that follows a capture are VASP's. So are r²SCAN's own gap and band edges above.", "At a charge of −1, it has 6 O at 2.01 Å, where W had 6 O at 1.92 Å. At a charge of +1, it has 6 O at 1.89 to 2.11 Å, where W had 6 O at 1.92 Å, and lies 0.3 Å off the site, and 2 O atoms have moved 0.7 to 0.8 Å off their sites, and two O have formed a bond of 1.55 Å.", "These energies put the crystal 6 meV per atom above its competing phases of other formulas, which is within the functional's error, so it is taken as level with them, which narrows the chemical potentials' range or fixes them.", "The following capture's numbers are only for information, and aren't settled, since one of its two states is never stable. At a charge of 0 the defect can capture an electron from the conduction-band bottom, which frees 3.63 eV. The atoms then move, by 3.7 amu^½ Å in mass-weighted distance, and give 1.11 eV to phonons, so the emission peaks at 2.52 eV. Of that relaxation, 0.39 eV is the correction for the cell's size, mostly for the ions' polarisation beyond it. The motion and its forces are only those within the cell. By the forces that set off that motion, the phonons' mean energy is 50 meV, and so the Huang–Rhys factor is 22. That makes the band 0.56 eV wide at half its height in the cold, and 0.64 eV at 300 K. The two states' parabolas cross 1.4 eV up, which is the classical barrier to capture without light. Any error in HSE06's gap passes into these energies. This capture is at the level (0/−1), 0.85 eV above the valence-band top and 3.63 eV below the conduction-band bottom. That isn't among the levels above, since the state at a charge of 0 misses being stable by 0.06 eV where it comes nearest. In that state the hole traps itself. It is shared by two O, which close from 2.82 to 2.47 Å and hold 41% and 34% of its orbital.", "With the Fermi level at the valence-band top, the formation energy is 1.54 eV at a charge of 0. By these runs that charge is never stable.", "O₂ is taken as no richer than at 1000 K and 1 bar, and all else is at 0 K. With the Fermi level less than 2.09 eV below the conduction-band bottom its energy is below zero, so it would form until it had pushed the Fermi level back.", "With two or more holes, this defect may have a lower structure than the search found, since two O atoms can then bond, and not every pair was tried. So the values that this is likeliest to change aren't given, and the others are for the structures that were found."]}, "run_times": {"this_property": ["Our DFT code, r²SCAN single point (20 atoms, 32 k-points): 15 s on 4 vCPUs (Intel Xeon).", "Our DFT code, HSE06 single point with band energies (20 atoms, 25 k-points, bands at 3 k-points): 63 s on 16 vCPUs (AMD EPYC).", "Our DFT code, r²SCAN single point with band energies (20 atoms, 108 k-points, bands at 4 k-points): 24 s on 4 vCPUs (Intel Xeon).", "Our DFT code, r²SCAN DFPT Γ-point phonons, permittivity and Born charges with their ground state (20 atoms, 32 k-points, further k-points of its own for the field's response): 41 s on 16 vCPUs (AMD EPYC).", "pydefect, finite-size charge corrections, 15 runs: 2 to 6 s each on 4 vCPUs, summing to 36 s.", "Our DFT code, r²SCAN single point, 5 runs (60 atoms, 1 k-point): from 36 s to 75 s (spin-polarised) on 4 vCPUs (Intel Xeon), summing to 4.0 min.", "Our DFT code, r²SCAN single point with band energies (20 atoms, 108 k-points, bands at 13 k-points): 57 s on 4 vCPUs (Intel Xeon).", "Its runs, timed or not, include those on the perfect crystal, and any on an element, but not those behind its hull of competing phases."]}}